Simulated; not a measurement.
{"formula": "HfPtAu", "space_group": "P4/nmm", "property": "Mössbauer parameters", "of": {"nucleus": "197Au"}, "method": {"name": "r²SCAN", "program": "dft", "known_error": "Those of linear gold(I) were 11 to 38% too small, and those of square-planar gold(III) up to 1.9 mm/s off, most of all where the measured one is near zero."}, "notes": ["Spin–orbit coupling is left out, which can move the gradients at and beside Hf, Pt and Au. In our tests it moved some heavy elements' by next to nothing, and Bi's in Bi₂Se₃ by over half.", "The line was fitted to shifts from −1.47 to +2.45 mm/s, so one outside that range may be further off."], "values": {"sites": {"Au": {"isomer_shift_mm_per_s": null, "quadrupole_splitting_mm_per_s": -1.86, "Vzz_1e21_V_per_m2": -17.6, "asymmetry": 0, "Vzz_axis": "along c (along its bonds to Hf and Pt)"}}}, "structure": {"origin_choice": 2, "cell": {"a": 3.509, "c": 8.659}, "sites": [["Hf", "2c", 0.25, 0.25, 0.2353], ["Pt", "2c", 0.25, 0.25, 0.9081], ["Au", "2c", 0.25, 0.25, 0.5832]], "relaxed_in": "r²SCAN", "starting_structure": "a calculated one from the Open Quantum Materials Database"}, "ground_state": {"method": "r²SCAN", "program": "dft", "energy_above_hull_meV_per_atom": 0, "magnetic_order": "none"}, "notes_on_the_results": {"notes": ["The parameters are for atoms at rest. Velocities are for the γ ray of 77.3 keV. The splitting has the sign of eQVzz, for the ground level's tabulated quadrupole moment Q of +547 mb (Stone, IAEA, INDC(NDS)-0833, 2021).", "At Au the isomer shift comes out as +3.52 mm/s.", "By Löwdin's projections in the DFT code, Au's d orbitals hold 9.59 electrons, and dxy + dx²−y² − (dxz + dyz)/2 − dz² is +0.03, with z along the axis of Vzz. These counts move charge from anions to cations, so they compare only between sites with like neighbours, and to about 0.03 electron. A positive imbalance makes Vzz more positive, but uneven p orbitals, which aren't counted, often outweigh it.", "The isomer shift is against a source in Pt, from the density at the nucleus by a straight line that is fitted to the measured shifts of 12 sites. It misses those by nearly a fifth of their range, so the shift isn't given as a value."]}, "run_times": {"this_property": ["r²SCAN single point with electric field gradients (6 atoms, 3,888 k-points): 79 s on 4 vCPUs (Intel Xeon).", "r²SCAN single point with electric field gradients on a coarser k-mesh as a check (6 atoms, 1,620 k-points): 67 s on 4 vCPUs (Intel Xeon).", "r²SCAN single point (6 atoms, 784 k-points): 26 s on 4 vCPUs (AMD EPYC).", "Together these used 11 vCPU-minutes."]}}